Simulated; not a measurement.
{"formula": "LiZnAs", "space_group": "F-43m", "property": "quasiparticle band gap", "method": {"name": "G₀W₀ from r²SCAN, without phonons or spin–orbit coupling, but for the values that name the coupling", "program": "dft", "known_error": "In our tests on 44 semiconductors without heavy atoms, none an oxide, G₀W₀ from r²SCAN missed the measured band gap by 0.15 eV on average, and was more often too wide."}, "notes": ["For the gap with spin–orbit coupling, each band edge is moved as the coupling moves it in r²SCAN.", "The DFT code gives the quasiparticle levels, and our own scripts extrapolate them in plane waves and k-points and interpolate them onto a denser mesh of k-points."], "caution": "The crystal's structure or ground state is in some doubt; see the notes after the results.", "structure": {"cell": {"a": 5.905}, "sites": [["Li", "4a", 0, 0, 0], ["Zn", "4b", 0.5, 0.5, 0.5], ["As", "4c", 0.25, 0.25, 0.25]], "relaxed_in": "r²SCAN", "starting_structure": "a calculated one from the Materials Project"}, "values": {"band_gap_eV": 1.71, "gap_type": "direct", "valence_top_at": "Γ", "conduction_bottom_at": "Γ", "least_direct_gap_eV": 1.71, "numerical_error_eV": 0.06, "quasiparticle_weight_at_valence_top": 0.78, "quasiparticle_weight_at_conduction_bottom": 0.79, "gap_between_the_same_states_in_r²SCAN_eV": 1.22, "gap_between_the_same_states_with_bare_exchange_eV": 6.6, "band_gap_with_spin_orbit_eV": 1.62, "least_direct_gap_with_spin_orbit_eV": 1.62}, "measured": ["The measured band gap is 1.51 eV, a direct gap, at 300 K, from the optical absorption edge, taken here to be of the form with space group F-43m (Kuriyama et al., Physical Review B, 1994).", "A measured gap includes the effects of vibrations and of spin–orbit coupling, which usually narrow it, and an optical one is lower again by the exciton's binding. Where the gap is indirect, a value that isn't said to be direct or indirect may be the lowest direct gap.", "Measured: band gap 1.51 eV.", "Measured: band gap 1.5 eV (direct)."], "ground_state": {"method": "r²SCAN", "program": "dft", "energy_above_hull_meV_per_atom": 0, "band_gap_eV": 1.22, "magnetic_order": "none"}, "notes_on_the_results": {"notes": ["On 512 k-points, with the screening and the empty bands cut off at 100 eV, G₀W₀'s gap is an unconverged 1.74 eV. Extrapolating the mesh, from 128 and 512 points, changes that by +0.02 eV. Extrapolating the basis, by runs with harder PAW files and cutoffs of up to 600 eV on a coarser mesh, changes it by −0.04 eV. The numerical error is about ±0.06 eV, mostly from the basis.", "The remaining notes are on the crystal's structure and ground state.", "Learned potentials relaxed some other structures of this formula and put them higher, and DFT didn't calculate them, so one may still be lower."]}, "run_times": {"this_property": ["G₀W₀@r²SCAN quasiparticle energies with their ground state, 6 runs (3 atoms): from 5 s (128 k-points, 132 bands, 100 eV screening cutoff) to 18 s (2×2×2 k-mesh, 1,737 bands, 600 eV screening cutoff) on 4 vCPUs, summing to 55 s.", "r²SCAN single point with band energies (3 atoms, 6×6×6 k-mesh, bands at 10 k-points): 5 s on 4 vCPUs (Intel Xeon).", "r²SCAN+SOC single point with band energies (3 atoms, 6×6×6 k-mesh, with a search for the band edges over many further k-points): 4 s on 4 vCPUs (AMD EPYC).", "Together these used 4.3 vCPU-minutes."]}}